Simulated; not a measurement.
{"material": "amorphous SiO₂/largely crystalline HfO₂ with an oxide layer of Ga, at 10.9×10¹⁴ cations/cm²", "family": "thinner and thicker dipole layers between amorphous silica and largely crystalline hafnia", "design": {"dopant": "Ga", "codopant": null, "share": 50, "cations": 12}, "added_cations_1e14_per_cm2": {"Ga": 10.88}, "method": "Learned potentials made this structure. NEP89 quenched the two films, and PET-MAD relaxed them, and then, with every mass set to 25 u, melted the middle of the stack at 5000 K, held it at 3200 K for 4.5 ps, cooled it to 1400 K in 9 ps and then to 100 K, and relaxed it. r²SCAN at 500 eV (PAW, Γ point, dipole correction) then relaxed it for up to 12 steps, towards 0.12 eV/Å. Atoms tagged 0 stayed where the potentials put them, and those tagged 2 moved as one body. The undoped stacks' and crystalline oxides' values were calculated beforehand in the DFT code, with the same PAW files. A threshold shift is the vacuum step of a blank, which is the same stack with a layer of HfO₂, less this stack's. The blank's layer has as many cations as this one. What HSE06 adds to the blank is taken from a blank with eight. No cell was tested for whether bonds still join the silica to the hafnia.", "check_against_measurements": "At this dose the method failed its check. With La, Al and Y, mean shifts from the blank were 0.37 V off, where predicting no shift gives 0.29, though the three came out in the measured order. From the stack with no layer, which wasn't the check's zero, they were 0.20 V off. The measured values were interpolated or scaled from other doses, and the other elements and quantities are unchecked at this one. No measured shift was compared for Ga.", "limits": "There is no silicon channel, gate metal or fixed charge, and the layer was put at the interface by hand. The potentials have no explicit long-range electrostatics. PET-MAD's energies favour large dipoles more than r²SCAN's do, so it probably exaggerates differences between layers. The slab's free faces can set its gap. The melt's height is fixed by an assumed volume for each oxide, which the added thickness mostly repeats.", "note": "This is one small glass. Its step scatters from glass to glass by 0.6 to 1.2 V, depending on the layer, so only the mean of many is a prediction. A state's shares are as the DFT code divides it among the atoms, and another division would give other shares.", "zero_of_the_shifts": "The blank only adds HfO₂ to HfO₂, which should shift nothing, yet its vacuum step lies 0.41 ± 0.05 V from that of the stack with no layer, for an unknown cause. So the zero of these shifts is unsure by about that much, and those from the blank were mostly more negative than the measured ones.", "threshold_shift_of_all_cells_V": {"mean": 0.132, "standard_error": 0.076, "cells": 128, "mean_from_the_stack_with_no_layer": 0.542}, "r2SCAN": {"vacuum_step_hafnia_less_silica_eV": -2.569, "slab_gap_eV": 3.156, "highest_filled_state_shares": {"O": 0.96, "Si": 0.02, "Hf": 0.02, "Ga": 0.0}, "lowest_empty_state_shares": {"O": 0.59, "Si": 0.01, "Hf": 0.09, "Ga": 0.31}, "threshold_shift_V": 1.132, "largest_force_left_eV_per_angstrom": 0.295, "dopants": {"Ga": {"effective_coordination_number": 3.79, "oxygen_bond_angstrom": 1.849, "share_of_its_oxygens_on_Si": 0.31, "share_of_its_oxygens_on_Hf": 0.45}}, "Si_O_Si_bridges": 42, "oxygens_on_one_Si": 12, "O_O_bonds": 0}, "structure_from_the_learned_potentials": {"cell_angstrom": [10.5, 10.5, 30.0], "elements": "O O O O Si O Si O O O O O Si O O Si Si Si O Si Si O O O Si O Si O O Si O O O Si O O O O O Si Si O O Si O O O O O Si Si O O O O O O Si Si O Si O O O Si Si O O Si O O Si O Hf Hf O O O O O O O O O O O O Hf O O Hf Hf O O O Hf Hf O O Hf O Hf Hf O Hf Hf Hf Hf O O Hf O Hf O O O O O O O O O O Hf O O O O Hf Hf Hf Hf O O O O Hf O Hf O O Hf O O O O O Ga Ga O Ga O O Ga O O Ga Ga O O Ga O Ga O O O O O Ga O Ga Ga Ga O", "tags": "010011110010000101000110111100010010000011101100100010111111000110101101212112222211122112221222111211121121112222121111211121222112122222212111111111111111111111111111111111", "positions_angstrom": [[7.958, 3.794, 7.798], [6.019, 8.731, 10.301], [5.118, 6.359, 5.498], [9.864, 5.05, 6.247], [2.926, 9.618, 9.733], [0.892, 2.828, 9.987], [3.728, 4.191, 11.017], [4.743, 7.887, 12.434], [9.252, 0.925, 7.949], [0.346, 1.408, 5.816], [5.25, 4.16, 11.705], [6.62, 9.999, 7.812], [1.799, 3.466, 8.76], [5.679, 4.941, 7.587], [5.818, 0.955, 5.639], [1.658, 0.402, 15.747], [1.825, 1.175, 6.494], [5.449, 9.229, 11.778], [1.164, 7.209, 6.705], [4.845, 2.131, 6.19], [5.746, 4.946, 5.954], [6.684, 3.493, 9.84], [6.817, 2.025, 12.04], [1.703, 10.051, 6.5], [1.006, 1.325, 10.641], [6.776, 9.859, 12.48], [1.119, 6.011, 13.644], [7.901, 6.639, 10.151], [5.318, 7.782, 7.828], [0.31, 5.913, 7.279], [3.46, 8.271, 6.153], [3.094, 2.948, 11.846], [8.858, 8.914, 8.978], [5.643, 9.071, 8.761], [2.909, 8.442, 10.834], [2.117, 8.838, 8.578], [7.311, 4.863, 5.489], [4.976, 3.59, 5.438], [1.847, 2.175, 7.782], [2.095, 8.552, 6.98], [9.183, 7.424, 9.514], [8.908, 8.523, 16.334], [7.889, 0.484, 10.314], [9.296, 1.217, 6.32], [7.178, 6.79, 20.036], [3.254, 3.873, 9.457], [4.357, 10.012, 9.079], [9.771, 6.56, 8.304], [10.155, 7.405, 10.82], [6.4, 3.652, 8.271], [5.002, 7.804, 6.228], [8.697, 2.614, 5.744], [2.79, 9.755, 15.664], [8.28, 0.032, 5.77], [10.389, 0.288, 10.125], [8.972, 0.63, 12.836], [3.439, 5.782, 11.168], [9.056, 0.005, 9.281], [7.651, 0.599, 11.919], [0.5, 7.02, 14.831], [6.719, 10.214, 6.175], [3.318, 1.574, 5.916], [5.481, 2.404, 7.7], [0.909, 1.368, 12.258], [10.329, 1.274, 13.465], [8.514, 4.124, 6.302], [2.355, 0.551, 10.204], [6.064, 8.851, 5.55], [6.712, 3.539, 11.444], [0.458, 0.267, 14.616], [1.253, 4.799, 8.011], [3.324, 7.261, 11.84], [6.228, 2.438, 22.739], [8.54, 9.638, 20.375], [7.692, 2.436, 24.131], [9.747, 9.535, 18.804], [10.318, 2.513, 19.096], [0.974, 5.939, 22.742], [0.975, 9.443, 22.738], [0.977, 2.442, 22.748], [8.95, 9.452, 22.541], [3.739, 7.692, 24.497], [7.194, 3.924, 17.503], [2.264, 2.45, 18.631], [3.908, 0.354, 18.766], [6.545, 4.184, 24.561], [3.702, 9.453, 22.542], [0.976, 0.729, 19.225], [4.294, 3.816, 16.497], [3.737, 4.19, 24.508], [5.115, 7.687, 23.032], [7.697, 5.935, 24.13], [10.35, 5.356, 12.853], [1.3, 7.691, 24.55], [8.953, 2.439, 22.549], [5.109, 0.689, 23.031], [8.827, 6.404, 11.921], [4.083, 8.407, 18.39], [10.032, 0.621, 20.859], [10.359, 0.692, 23.033], [0.897, 0.114, 17.202], [5.883, 7.531, 18.76], [3.576, 9.586, 20.308], [6.55, 7.686, 24.557], [3.676, 5.772, 20.48], [5.868, 0.672, 18.751], [7.697, 9.44, 24.127], [3.67, 2.33, 20.346], [4.943, 0.625, 20.957], [2.292, 0.862, 20.736], [2.447, 5.939, 24.127], [6.224, 9.438, 22.742], [2.446, 2.44, 24.136], [8.985, 4.19, 24.504], [1.698, 9.211, 19.681], [1.293, 0.689, 24.56], [10.149, 4.226, 20.956], [6.82, 9.295, 19.197], [1.896, 6.344, 19.743], [5.254, 2.573, 19.063], [8.984, 0.688, 24.506], [9.758, 7.758, 20.805], [2.475, 4.05, 20.562], [8.786, 5.834, 20.474], [6.542, 0.689, 24.556], [4.607, 7.689, 20.772], [3.735, 0.692, 24.504], [1.296, 4.193, 24.562], [10.362, 7.692, 23.029], [8.888, 2.479, 20.477], [0.536, 7.681, 19.057], [10.361, 4.188, 23.036], [7.622, 1.008, 20.008], [8.952, 5.941, 22.545], [8.989, 7.693, 24.498], [3.704, 5.936, 22.545], [2.446, 9.443, 24.126], [3.702, 2.444, 22.55], [5.109, 4.185, 23.036], [9.997, 5.838, 18.867], [6.226, 5.934, 22.745], [0.98, 4.265, 19.248], [4.953, 4.2, 20.947], [8.769, 5.494, 15.199], [7.675, 4.077, 20.175], [6.37, 6.66, 17.023], [6.25, 1.042, 16.926], [1.646, 6.076, 16.135], [3.003, 8.473, 16.89], [4.4, 10.482, 11.818], [7.266, 5.198, 16.145], [7.882, 4.41, 12.243], [4.862, 5.574, 18.762], [9.194, 7.425, 14.952], [1.611, 4.633, 17.334], [4.737, 1.948, 14.128], [6.134, 4.155, 19.121], [8.802, 4.013, 13.948], [5.745, 5.212, 14.995], [8.402, 7.594, 13.353], [4.707, 5.663, 16.514], [3.409, 6.822, 16.127], [7.576, 2.217, 16.535], [9.039, 1.299, 16.936], [2.108, 7.031, 12.869], [1.314, 7.645, 17.256], [9.995, 2.706, 14.089], [2.211, 1.89, 15.668], [9.513, 10.091, 16.892], [7.328, 3.171, 14.962], [4.107, 1.602, 12.522], [2.649, 3.106, 16.868], [5.344, 3.406, 14.866], [1.898, 4.987, 14.611]]}, "structure_after_r2SCAN": {"cell_angstrom": [10.5, 10.5, 30.0], "elements": "O O O O Si O Si O O O O O Si O O Si Si Si O Si Si O O O Si O Si O O Si O O O Si O O O O O Si Si O O Si O O O O O Si Si O O O O O O Si Si O Si O O O Si Si O O Si O O Si O Hf Hf O O O O O O O O O O O O Hf O O Hf Hf O O O Hf Hf O O Hf O Hf Hf O Hf Hf Hf Hf O O Hf O Hf O O O O O O O O O O Hf O O O O Hf Hf Hf Hf O O O O Hf O Hf O O Hf O O O O O Ga Ga O Ga O O Ga O O Ga Ga O O Ga O Ga O O O O O Ga O Ga Ga Ga O", "tags": "010011110010000101000110111100010010000011101100100010111111000110101101212112222211122112221222111211121121112222121111211121222112122222212111111111111111111111111111111111", "positions_angstrom": [[7.958, 3.794, 7.798], [6.041, 8.662, 10.274], [5.118, 6.359, 5.498], [9.864, 5.05, 6.247], [2.926, 9.587, 9.759], [0.905, 2.821, 9.994], [3.662, 4.184, 11.023], [4.776, 7.766, 12.409], [9.252, 0.925, 7.949], [0.346, 1.408, 5.816], [5.203, 4.296, 11.626], [6.62, 9.999, 7.812], [1.799, 3.466, 8.76], [5.679, 4.941, 7.587], [5.818, 0.955, 5.639], [1.239, 0.403, 15.822], [1.825, 1.175, 6.494], [5.47, 9.108, 11.751], [1.164, 7.209, 6.705], [4.845, 2.131, 6.19], [5.746, 4.946, 5.954], [6.687, 3.452, 9.834], [6.46, 1.954, 11.975], [1.703, 10.051, 6.5], [0.962, 1.328, 10.683], [6.772, 9.803, 12.456], [1.197, 6.028, 13.676], [7.963, 6.533, 10.145], [5.318, 7.782, 7.828], [0.31, 5.913, 7.279], [3.46, 8.271, 6.153], [3.176, 2.839, 11.783], [8.858, 8.914, 8.978], [5.643, 9.071, 8.761], [2.906, 8.366, 10.827], [2.117, 8.838, 8.578], [7.311, 4.863, 5.489], [4.976, 3.59, 5.438], [1.847, 2.175, 7.782], [2.095, 8.552, 6.98], [9.186, 7.42, 9.519], [8.544, 8.344, 16.223], [7.798, 0.514, 10.262], [9.296, 1.217, 6.32], [6.777, 6.97, 20.012], [3.238, 3.913, 9.451], [4.357, 10.012, 9.079], [9.771, 6.56, 8.304], [10.167, 7.428, 10.812], [6.4, 3.652, 8.271], [5.002, 7.804, 6.228], [8.697, 2.614, 5.744], [2.367, 9.755, 15.775], [8.28, 0.032, 5.77], [10.309, 0.325, 10.179], [8.769, 0.874, 12.776], [3.192, 5.712, 11.33], [9.018, 0.011, 9.277], [7.491, 0.619, 11.849], [0.256, 6.834, 14.851], [6.719, 10.214, 6.175], [3.318, 1.574, 5.916], [5.481, 2.404, 7.7], [0.775, 1.472, 12.298], [10.149, 1.395, 13.461], [8.514, 4.124, 6.302], [2.297, 0.484, 10.298], [6.064, 8.851, 5.55], [6.584, 3.517, 11.418], [0.135, 0.312, 14.609], [1.253, 4.799, 8.011], [3.286, 7.24, 11.904], [5.563, 2.343, 22.82], [7.906, 9.494, 20.361], [7.028, 2.341, 24.213], [9.123, 9.345, 18.813], [9.74, 2.441, 19.163], [0.31, 5.844, 22.823], [0.31, 9.348, 22.82], [0.313, 2.346, 22.83], [8.286, 9.356, 22.622], [3.074, 7.597, 24.579], [6.74, 3.833, 17.452], [1.723, 2.434, 18.697], [3.3, 0.284, 18.823], [5.88, 4.089, 24.642], [3.037, 9.358, 22.624], [0.427, 0.683, 19.289], [3.895, 3.826, 16.496], [3.072, 4.095, 24.59], [4.45, 7.592, 23.114], [7.032, 5.84, 24.212], [10.646, 5.371, 12.668], [0.635, 7.596, 24.632], [8.288, 2.344, 22.631], [4.444, 0.594, 23.112], [8.98, 6.196, 11.845], [3.538, 8.344, 18.558], [9.405, 0.515, 20.895], [9.694, 0.596, 23.115], [0.415, 0.042, 17.251], [5.322, 7.409, 18.716], [3.001, 9.506, 20.394], [5.885, 7.591, 24.638], [3.132, 5.69, 20.579], [5.26, 0.619, 18.782], [7.033, 9.345, 24.209], [3.089, 2.297, 20.436], [4.332, 0.554, 21.025], [1.694, 0.823, 20.8], [1.782, 5.844, 24.209], [5.56, 9.343, 22.824], [1.781, 2.345, 24.217], [8.32, 4.095, 24.586], [1.116, 9.162, 19.759], [0.628, 0.593, 24.641], [9.537, 4.138, 21.027], [6.176, 9.26, 19.166], [1.362, 6.266, 19.8], [4.676, 2.538, 19.126], [8.319, 0.593, 24.587], [9.257, 7.657, 20.916], [1.852, 3.99, 20.647], [8.204, 5.775, 20.538], [5.877, 0.594, 24.638], [4.02, 7.604, 20.914], [3.07, 0.596, 24.586], [0.632, 4.097, 24.644], [9.697, 7.596, 23.11], [8.293, 2.385, 20.538], [0.006, 7.59, 19.156], [9.696, 4.093, 23.118], [7.036, 0.926, 20.012], [8.287, 5.846, 22.626], [8.324, 7.597, 24.579], [3.04, 5.841, 22.626], [1.781, 9.348, 24.207], [3.037, 2.348, 22.632], [4.444, 4.09, 23.117], [9.436, 5.762, 18.944], [5.561, 5.839, 22.827], [0.406, 4.198, 19.31], [4.278, 4.057, 21.087], [8.344, 5.343, 15.227], [7.087, 4.031, 20.166], [5.768, 6.544, 16.94], [5.67, 1.076, 16.976], [1.264, 6.066, 16.256], [2.477, 8.527, 17.053], [4.391, 10.327, 11.786], [6.798, 5.188, 16.163], [7.808, 4.238, 12.276], [4.479, 5.53, 19.015], [8.934, 7.224, 14.883], [1.124, 4.606, 17.398], [4.343, 1.731, 14.176], [5.633, 4.056, 18.988], [8.316, 3.786, 14.075], [5.412, 5.001, 14.814], [8.306, 7.332, 13.224], [4.156, 5.653, 15.964], [2.977, 6.905, 16.302], [7.124, 2.068, 16.583], [8.54, 1.086, 16.956], [2.195, 7.186, 13.106], [0.818, 7.627, 17.353], [9.799, 2.81, 14.155], [1.79, 1.891, 15.811], [9.077, 9.893, 16.902], [6.91, 2.896, 14.944], [4.17, 1.474, 12.435], [2.241, 3.128, 16.97], [4.938, 3.17, 14.944], [2.009, 5.083, 14.73]]}, "run_times": ["melt and quench of 2 cells with the learned potential PET-MAD, 64 runs (174 atoms): 2,351 to 6,699 s each on 4 vCPUs (AMD EPYC, Intel Xeon).", "r²SCAN relaxation, 128 runs (174 atoms): 99 to 1,350 s each on 16 vCPUs (AMD EPYC, Intel Xeon).", "HSE06 single point, 4 runs (174 atoms): 418 to 975 s each on 16 vCPUs (AMD EPYC, Intel Xeon)."]}